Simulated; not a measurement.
{"formula": "Pb(HF2)F3", "space_group": "C2/c", "property": "orbital make-up of the electronic states", "method": {"name": "r²SCAN+rVV10, with Löwdin's projections of the states", "program": "our DFT code", "known_error": "In our tests on 61 crystals, our DFT code and VASP agreed within 0.05 eV on a centre and 1 point on a share nine times in ten, but another choice of orbitals often changes a share by 10 to 60% of itself, and typically moves a centre by 0.1 eV, or by 0.3 for an early metal's d and 0.7 for a metal's p."}, "notes": ["Our DFT code projects the states on free atoms' orbitals, made orthogonal by Löwdin's method, and our own script averages over energy, so counts and shares are approximate.", "A shell's centre is the mean energy of the middle 80% of its filled states, over all its element's atoms, and its marks are the means around their 10% and 90% points. Its count includes its share of the bonds, so a formally empty shell has one too.", "What a shell has below the lowest energy that is counted, as in the 2s bands of N, O and F, is left out, so its count can be short.", "Energies are from the valence-band top, and states are counted down to −12 eV, or −17 for Pb 6s. A shell may have gaps between its marks, so its centre is a mean and needn't be a level. Weight in a distant band can pull a mark far out, and the centre too.", "The shares of the highest filled and the lowest empty state are means over any states that are degenerate with them. Those within 0.3 eV can differ, since a flatter band nearby can outweigh that state.", "The rest of the states lies in shells that aren't named, such as most elements' outer s, or in no orbital, as between the atoms.", "These states are calculated without spin–orbit coupling, which would split Pb 6p.", "The remaining notes are on the crystal's structure and ground state.", "The gap of a halide in r²SCAN+rVV10 is typically 25 to 35% too narrow, by our tests."], "structure": {"cell": {"a": 9.829, "b": 5.229, "c": 8.19, "beta": 124.72}, "sites": [["Pb", "4a", 0, 0, 0], ["H", "4e", 0, 0.3654, 0.25], ["F", "4e", 0, 0.8624, 0.25], ["F", "8f", 0.0631, 0.3518, 0.4176], ["F", "8f", 0.2337, 0.1038, 0.1751]], "relaxed_in": "r²SCAN+rVV10", "starting_structure": "a calculated one from the Alexandria database"}, "values": {"filled_shells": {"Pb 6s": {"electrons_per_atom": 0.8, "centre_eV": -5.99, "lower_mark_eV": -6.5, "upper_mark_eV": -4.1}, "Pb 6p": {"electrons_per_atom": 0.6, "centre_eV": -2.73, "lower_mark_eV": -4.2, "upper_mark_eV": -1.4}, "H 1s": {"electrons_per_atom": 0.3, "centre_eV": -5.5, "lower_mark_eV": -6.3, "upper_mark_eV": -4.6}, "F 2p": {"electrons_per_atom": 5.5, "centre_eV": -1.39, "lower_mark_eV": -4.2, "upper_mark_eV": -0.3}}, "shares_within_0.3_eV_of_the_valence_band_top_percent": {"F 2p": 99, "the rest": 1}, "shares_within_0.3_eV_of_the_conduction_band_bottom_percent": {"Pb 6s": 46, "F 2p": 42, "H 1s": 3, "Pb 6p": 1, "the rest": 7}, "shares_of_the_highest_filled_state_percent": {"F 2p": 99, "the rest": 1}, "shares_of_the_lowest_empty_state_percent": {"Pb 6s": 47, "F 2p": 42, "H 1s": 3, "the rest": 8}}, "ground_state": {"method": "r²SCAN+rVV10", "program": "our DFT code", "energy_above_hull_meV_per_atom": 63, "magnetic_order": "none"}, "run_times": {"this_property": ["Our DFT code, r²SCAN+rVV10 single point with density of states (14 atoms, 6×6×6 k-mesh, 13×13×13 k-mesh for the density of states): 48 s on 16 vCPUs (Intel Xeon)."]}}